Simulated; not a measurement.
{"formula": "AgAtCl5", "space_group": "P-1", "property": "relaxed structure and formation energy", "method": {"name": "r²SCAN+rVV10", "program": "our DFT code", "known_error": "On layered crystals in our tests, it missed measured formation enthalpies by 0.08 eV per atom and volumes by 1.9% on average."}, "notes": ["The values with spin–orbit coupling rest on a further run, with no atom moved and the spins started along c. All the others leave it out. In our tests on six compounds, our DFT code and VASP differed by 0.01 eV per atom on average in the coupling's effect on the formation energy.", "The hull is built from a list of measured and predicted phases of these elements, in the same method. Most of those were relaxed by a learned potential and then loosely by DFT, which in a few left the potential's cell as it was.", "A label such as Ag1 counts that element's sites, in the structure's order.", "Our list of phases has no other structure of this formula, so none was compared.", "Nearly all the compounds of At from which the hull is built are copies of like elements' compounds, so a missing competing phase is likelier than usual.", "Spin–orbit coupling, left out unless a result names it, is strong in At. In our r²SCAN tests it raised four astatides' formation energies by 0.2 eV per At atom, lowered KAtF₄'s by as much, and narrowed the astatides' gaps by up to 0.9 eV.", "Astatine has no stable isotope, so this crystal is radioactive.", "Its two gaps alone don't show whether spin–orbit coupling has inverted the bands.", "r²SCAN+rVV10 can choose the wrong magnetic order, or give one to a crystal that really has none."], "caution": "Some of these results are doubtful; see the notes after them.", "values": {"formation_energy_eV_per_atom": -0.489, "energy_above_hull_meV_per_atom": 40, "band_gap_eV": 0.1, "gap_is_direct": false, "least_direct_gap_eV": 0.15, "density_g_per_cm3": 3.55, "volume_Å3_per_atom": 33.05, "magnetic_order": "ferrimagnetic", "kind_of_order_is_decided_in_this_method": true, "net_moment_μB_per_formula_unit": 0.0, "formation_energy_with_spin_orbit_eV_per_atom": -0.516, "band_gap_with_spin_orbit_eV": 0.05, "dimensions_of_bonding": 2, "is_polar": false, "nearest_neighbours_Å": {"Ag–Cl": 2.43, "At–Cl": 2.52}, "neighbours": {"Ag1 and Ag2": "6 Cl (4 at 2.43 to 2.47 and 2 at 2.97 to 3.01 Å) [AgCl₆ octahedron, uneven bonds, angles 80 to 100°]", "At": "4 Cl (2 at 2.52 and 2 at 2.66 Å)", "Cl1": "2 Ag at 2.43 Å (140° apart)", "Cl2 and Cl3": "1 At at 2.52 Å and 1 Ag at 2.97 to 3.01 Å (At–Cl–Ag 136°)", "Cl4 and Cl5": "1 Ag at 2.44 to 2.47 Å and 1 At at 2.66 Å (Ag–Cl–At 106 to 108°)"}, "lowest_mixture_of_other_formulas": [{"formula": "AtCl3", "space_group": "P-1", "share_of_atoms": 0.571, "formation_energy_eV_per_atom": -0.494, "structure_is_by_analogy": true}, {"formula": "Ag3Cl5", "space_group": "C2/m", "share_of_atoms": 0.381, "formation_energy_eV_per_atom": -0.621, "structure_is_by_analogy": true}, {"formula": "Cl2", "space_group": "Cmce", "share_of_atoms": 0.048, "formation_energy_eV_per_atom": -0.207, "structure_is_from": "the Materials Project"}], "energy_above_that_mixture_meV_per_atom": 40}, "structure": {"cell": {"a": 7.851, "b": 8.297, "c": 8.395, "alpha": 113.77, "beta": 109.95, "gamma": 91.01}, "sites": [["Ag", "1a", 0, 0, 0], ["Ag", "1g", 0, 0.5, 0.5], ["At", "2i", 0.2642, 0.4979, 0.1502], ["Cl", "2i", 0.0281, 0.8136, 0.7043], ["Cl", "2i", 0.2287, 0.8162, 0.2124], ["Cl", "2i", 0.2321, 0.4155, 0.8158], ["Cl", "2i", 0.3022, 0.5809, 0.5031], ["Cl", "2i", 0.3091, 0.1656, 0.0959]], "relaxed_in": "r²SCAN+rVV10", "before_relaxation": {"source": "a guess, made by putting other elements into another crystal's structure, with its cell estimated from like compounds, by learned potentials and a fit to DFT's volumes", "space_group": "P-1", "cell": {"a": 8.09, "b": 8.285, "c": 8.307, "alpha": 112.8, "beta": 107.94, "gamma": 90.09}, "sites": [["Ag", "1a", 0, 0, 0], ["Ag", "1g", 0, 0.5, 0.5], ["At", "2i", 0.2652, 0.4814, 0.1555], ["Cl", "2i", 0.0384, 0.806, 0.7127], ["Cl", "2i", 0.226, 0.7996, 0.224], ["Cl", "2i", 0.2432, 0.4111, 0.8266], ["Cl", "2i", 0.3001, 0.5519, 0.5066], ["Cl", "2i", 0.3036, 0.1481, 0.0937]]}}, "notes_on_the_results": {"notes": ["DFT reaches this structure both by itself and after a learned potential has taken the relaxation's first steps. No distortion of lower symmetry was looked for, except any that an order of spins or orbitals brings, so the crystal may be unstable against one.", "Through its 6 Cl, each Ag shares corners with 2 Ag (Ag–Cl–Ag 140°) and 4 At. Through its 4 Cl, At shares corners with 4 Ag.", "The strongest bonds, judged by their lengths, form layers, and the shortest contact between those is Cl–Cl at 3.41 Å.", "The formation energy is relative to fcc Ag, solid At₂ (a calculated form, as the solid has never been made) and Cl₂ molecules.", "The band gap runs from the top of the valence bands at the zone-boundary point k = (0.5, 0, −0.5) in the spin of the negative moments to the bottom of the conduction bands at the zone-boundary point k = (0, 0, 0.5) in the other. The least direct gap within one spin lies at the zone-boundary point k = (0, 0, 0.5). Here k is in the reciprocal axes of the conventional cell.", "In r²SCAN+rVV10, a gap as narrow as this crystal's is often half the real one, or less."]}, "run_times": {"relaxation_and_ground_state": ["The learned potential PET-MAD, first guess at the structure, which DFT may not use (14 atoms): 10 s on 4 vCPUs (AMD EPYC).", "Our DFT code, r²SCAN+rVV10 single point, 17 runs: from 11 s (14 atoms, 48 k-points, light settings) to 4.6 min (28 atoms, 24 k-points, spin-polarised, light settings) on 16 vCPUs, summing to 18 min.", "Our DFT code, r²SCAN+rVV10 relaxation, unconverged (14 atoms, 48 k-points, 30 steps): 14 min on 16 vCPUs (Intel Xeon).", "Our DFT code, r²SCAN+rVV10 relaxation, 6 runs (14 atoms): from 67 s (3×3×3 k-mesh, 6 steps) to 10 min (100 k-points, spin-polarised, 10 steps) on 16 vCPUs (Intel Xeon), summing to 23 min.", "Our DFT code, r²SCAN+rVV10 single point with band energies, 4 runs (14 atoms, spin-polarised): from 44 s (100 k-points, bands at 15 k-points) to 4.0 min (100 k-points, bands at 198 k-points) on 16 vCPUs, summing to 7.3 min.", "Our DFT code, r²SCAN+rVV10+SOC single point with band energies, 2 runs (14 atoms, 36 k-points): 4.8 min (bands at 16 k-points) and 30 min (with a search for the band edges over many further k-points) on 16 vCPUs (Intel Xeon).", "Together these used 26 vCPU-hours."]}}